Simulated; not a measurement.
{"step": "Al(CH3)2* + PtF6* → Al(CH3)2F* + PtF5*", "face": "Pt(111)", "about": "Part of a network of reactions for the thermal atomic layer deposition of Pt on itself. The slab was cut from the crystal at rev-vdW-DF2's lattice (a = 3.954 Å), and is 6.8 Å thick, with its lowest 50% of atoms held. In rev-vdW-DF2's tests of this slab with Cl, CO and an adatom, a finer k-mesh than the energies' moved an energy of adsorption by up to 0.02 eV (1.5%), a wider cell (where the site was the same) by 0.03 eV (1.7%), and more held layers by 0.04 eV (2.7%), where the percentages are of those energies' mean size.", "method": "Plane-wave PAW DFT in our DFT code. rev-vdW-DF2 made the structures and vibrations, from starts that learned potentials proposed, and r²SCAN+rVV10, optB88-vdW and RPBE are single points on those structures. optB88-vdW is close kin to rev-vdW-DF2, so their agreement shows little, and RPBE has no dispersion, so it binds large fragments too weakly. A star marks what is adsorbed. Each fragment is alone in its cell on a clean face, where a film that grows is crowded and rough. Energies are electronic, with no zero-point energy unless they say so. The slab is Pt100, with its lowest 50 atoms held, in a cell of 1.69 nm² by 25 Å, with a dipole correction. Its k-mesh is 2×2 shifted for structures and 2×2 shifted for energies, which are extrapolated from a Gaussian smearing of 0.2 eV. Each energy had a search for lower electronic states. rev-vdW-DF2's also tested for a magnet, and the other methods have spin only where it found one. Wavenumbers are with the slab held still, so by the reduced mass the stretch of a bond to one of its atoms is too low, by up to about half where that atom is much the lighter. Reactants and products are each at their lowest found, and apart, from runs that aren't among those timed here. For a metal complex that any cycle doses, a whole silane, H2, O2, O3 and N2O, that is only among the forms in which it lands from the gas. Atoms count as bonded within 1.22 times the sum of their covalent radii plus 0.1 Å, and hollows of different stacking aren't told apart.", "search": "The learned potential PET-MAD began 36 scans and 80 guesses with the bonds half made, and refined the lowest. Another learned potential climbed from 32 copies of the lowest tops. DFT tried 1 of the lowest paths, and a lower one may exist. Moves between sites and conformers are taken to be faster than the step. One calculator jumped between all these structures, which is the likely cause of any warning on its trajectory's energy.", "known_errors": ["Against 15 barriers of small molecules on Ru, Rh, Ir and NiAl, derived from measurements (three are those of functionals that match molecular beams, one of them RPBE), the mean absolute error was 0.41 eV (46% of the mean size) in rev-vdW-DF2, 0.50 (55%) in r²SCAN+rVV10, 0.35 (39%) in optB88-vdW and 0.16 (18%) in RPBE. On average rev-vdW-DF2 put the 7 from the gas 0.56 eV (77%) too low, the 5 splittings on the surface 0.29 eV (31%) too low and the 3 recombinations 0.28 eV (22%) too high. In rev-vdW-DF2, 29 differences between them of over 0.2 eV (0.87 on average) were 58% off, and 86% had the right sign. So rev-vdW-DF2 missed our pass mark (0.2 eV and 25%, with differences under 50% off and 85% right in sign). RPBE met it. Trends between faces are barely tested. No measured case had a halogen, a precursor or a large ligand, or was on Mo or a silicide.", "In all 26 whole reactions that were checked against tabulated enthalpies (of metal halides, carbonyls and RuO₄), all four methods put the way from the gaseous precursor to the film too far uphill, by a mean 1.6 to 1.9 eV a molecule (47% to 57% of the mean size). Their spread doesn't show this error, and how it's shared among the steps is unknown.", "A random 162 steps were searched again on PET-MAD alone, about three times as hard and from another seed. In rev-vdW-DF2 its top was over 0.1 eV lower (about 14% of a typical barrier) in 24, and that much higher in 11. Only 10 of the lower ones were converged saddles that lead to the products, and those were at most 0.5 eV lower.", "As a test of the program alone, VASP made r²SCAN+rVV10 single points on the same structures for 1099 steps of smaller fragments without spin. Its barriers differed from our DFT code's by a mean 0.004 eV (0.6% of their mean size), and by at most 0.03."], "outcome": "On the lowest proposed path DFT couldn't converge this step's saddle, so the barrier is only an estimate, which may be too high or too low. The top is no stationary point: DFT relaxed it with its reacting coordinates held where PET-MAD's path was highest, and with springs on any other bond within the adsorbate that was about to part. ", "in_rev-vdW-DF2": {"apart": {"PtF6*": "F to 1 Pt (×3)", "Al(CH3)2F*": "Al to 3 Pt; C to 1 Pt (×2)", "PtF5*": "Pt to 1 Pt; F to 1 Pt (×2)"}, "at_the_top": {"bonds_to_the_slab_Å": {"Al1–Pt(s)": [2.42, 2.56, 2.72], "C6–Pt(s)": [2.11], "F12–Pt(s)": [2.13], "F15–Pt(s)": [2.26], "F16–Pt(s)": [2.12]}, "own_bonds_Å": {"Al1–C2": 1.95, "Al1–C6": 2.41, "Pt10–F11": 1.93, "Pt10–F12": 2.01, "Pt10–F13": 1.91, "Pt10–F14": 1.91, "Pt10–F15": 2.0, "Pt10–F16": 2.01}, "bader_charge_e": 0.07, "bader_charges_e": {"Al1": 2.14, "C2": -0.72, "C6": -0.26, "Pt10": 1.91, "F11": -0.58, "F12": -0.56, "F13": -0.51, "F14": -0.51, "F15": -0.55, "F16": -0.57}, "work_function_eV": {"clean": 5.94, "with_it": 6.8}, "d_band_centre_of_the_bonded_atoms_when_clean_eV": -2.17, "largest_move_of_a_slab_atom_Å": 0.29, "wavenumbers_cm-1": "59i 44i 36 55 57 68 78 95 117 117 127 143 172 177 185 210 215 221 228 258 271 276 321 347 453 457 467 482 578 608 612 639 656 681 732 788 1153 1221 1348 1381 1393 1438 2815 2947 2970 3026 3032 3046", "structure_Å": "Al1 0.00 0.00 2.07; C2 -0.96 0.16 3.75; H3 -0.82 1.17 4.17; H4 -0.58 -0.59 4.47; H5 -2.03 -0.01 3.57; C6 1.96 1.37 2.36; H7 3.01 1.67 2.47; H8 1.91 0.43 2.96; H9 1.32 2.16 2.79; Pt10 2.97 -2.78 3.23; F11 1.55 -1.66 3.90; F12 1.55 -3.65 2.10; F13 4.28 -1.98 4.38; F14 2.63 -4.23 4.42; F15 4.40 -3.84 2.30; F16 3.37 -1.20 2.06; Pt(s) 0.25 -1.32 0.05; Pt(s) -1.15 1.15 0.09; Pt(s) 1.68 1.19 0.28; Pt(s) 1.64 -3.75 -0.02; Pt(s) 4.52 -3.75 0.05; Pt(s) 3.08 -1.26 -0.04"}}, "notes": ["Al(CH3)2* has no energy, as it relaxed to Al(CH3)* + CH3*.", "PtF6* is taken as it lands from the gas, with no full bond from its Pt to the slab. A form with one may be much lower, and may be the one in which it lands on another face.", "Whatever has over nine atoms other than H is in a wider cell than the rest. Each energy is taken against its own cell's clean slab."], "run_times": ["a search for a fragment's poses with the learned potential PET-MAD (109 atoms): 1,190 s on 16 vCPUs (AMD EPYC).", "a search for a step's saddles with the learned potential PET-MAD (116 atoms): 7,487 s on 16 vCPUs (Intel Xeon).", "rev-vdW-DF2 search for a saddle and its ends in our DFT code, with the learned potential PET-MAD choosing the steps (116 atoms): 4,559 s on 16 vCPUs (Intel Xeon).", "rev-vdW-DF2 relaxation of a slab in our DFT code (100 atoms): 124 s on 16 vCPUs (Intel Xeon).", "rev-vdW-DF2 single point on a slab in our DFT code, with a search for lower electronic states, 3 runs (100 to 116 atoms): 39 to 2,087 s each on 16 vCPUs (AMD EPYC, Intel Xeon).", "r²SCAN+rVV10 single point on a slab in our DFT code, with a search for lower electronic states, 2 runs (100 to 116 atoms): 258 to 395 s each on 16 vCPUs (AMD EPYC).", "optB88-vdW single point on a slab in our DFT code, with a search for lower electronic states, 2 runs (100 to 116 atoms): 83 to 107 s each on 16 vCPUs (AMD EPYC).", "RPBE single point on a slab in our DFT code, with a search for lower electronic states, 2 runs (100 to 116 atoms): 91 to 174 s each on 16 vCPUs (AMD EPYC, Intel Xeon).", "searches for saddles and their ends with a learned potential, and not DFT (116 atoms): 9 s on one shared H100.", "rev-vdW-DF2 force constants of an adsorbate by finite differences in our DFT code, 3 runs (116 atoms): 1,256 to 1,705 s each on 16 vCPUs (AMD EPYC, Intel Xeon)."]}